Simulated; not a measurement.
{"formula": "CaSi2B2O8", "space_group": "Pnma", "property": "surface energy and band edges", "of": {"face": "(1 0 0)", "termination": "O, with 2 B at 0.60 Å, 2 O at 0.99 Å and 2 O at 1.53 Å beneath it as cut"}, "method": {"name": "r²SCAN on a slab, with HSE06 for the band edges that are marked so", "program": "dft", "known_error": "In our tests on ten faces, ionisation energies were on average 0.4 eV off in HSE06 and 0.8 in r²SCAN, and up to 1.1 and 1.7 too low (MgO), and seven faces' affinities 0.3 and 0.4 eV off on average, and up to 0.9 and 1.2; the surface energy is untested."}, "notes": ["The cut parts groups that share a corner in the crystal, and leaves the bridging O on only one of them. Such a face may bond again in a way that wasn't found, and lie much lower.", "The band edges are the crystal's own, and leave out the face's states in the gap.", "The cut isn't flat, but goes round some atoms.", "The cut breaks 8.8 Ca–O (2.39 to 2.50 Å) and 5.9 B–O (1.50 Å) bonds per nm², for the two new faces together.", "The slab is bare and stoichiometric. A learned potential (PET-OMat) chose its cut and starting positions, from which r²SCAN relaxed it, with its middle held. A reconstruction may have been missed.", "The remaining notes are on the crystal's structure and ground state.", "The gap in r²SCAN is typically 20 to 30% too narrow, by our tests."], "caution": "Some of these results are doubtful; see the notes after them.", "structure": {"cell": {"a": 8.038, "b": 7.734, "c": 8.773}, "sites": [["Ca", "4c", 0.1146, 0.25, 0.0769], ["Si", "8d", 0.0531, 0.0556, 0.6925], ["B", "8d", 0.2418, 0.0794, 0.4195], ["O", "4c", 0.3168, 0.25, 0.4288], ["O", "4c", 0.4859, 0.25, 0.8366], ["O", "8d", 0.1009, 0.0786, 0.3142], ["O", "8d", 0.126, 0.0423, 0.865], ["O", "8d", 0.1935, 0.0035, 0.5681]], "relaxed_in": "r²SCAN", "starting_structure": "a measured one from the Crystallography Open Database", "slab": {"atoms": 156, "thickness_A": 24.1, "surface_cell": {"a": 7.73, "b": 8.77, "gamma": 90.0}}}, "values": {"surface_energy_J_per_m2": 0.75, "ionisation_energy_eV": 7.29, "electron_affinity_eV": 0.8, "ionisation_energy_hse06_eV": 8.15, "electron_affinity_hse06_eV": 0.47, "gap_at_face_eV": 6.08, "empty_surface_states_below_conduction_bottom_eV": 0.4, "tensile_surface_stress_averaged_over_directions_N_per_m": 0.6, "outer_atoms_move_out_from_slab_middle_A": {"O": -0.14}}, "ground_state": {"method": "r²SCAN", "program": "dft", "energy_above_hull_meV_per_atom": 0, "magnetic_order": "none"}, "notes_on_the_results": {"notes": ["The lowest of the face's empty states lies only 1.21 eV under the vacuum level, and so may reach well outside the face.", "The gap is wider than any in our tests, so the band edges may be off by more than in those."]}, "run_times": {"this_property": ["The learned potential PET-OMat, first guess at the structure, which DFT may not use (52 atoms): 17 s on 4 vCPUs (AMD EPYC).", "The learned potential PET-OMat, screening and relaxations of candidate slabs, 4 runs: from 4.2 min (at most 128 atoms, 1 face) to 26 min (at most 200 atoms, 6 faces) on 16 vCPUs (AMD EPYC), summing to 50 min.", "r²SCAN relaxation in a fixed cell, 8 runs (6 k-points, cell with vacuum): from 28 s (104 atoms, 6 steps) to 85 s (156 atoms, 8 steps) on 16 vCPUs, summing to 7.7 min.", "r²SCAN single point, 13 runs: from 12 s (52 atoms, 30 k-points) to 51 s (156 atoms, 9 k-points, cell with vacuum) on 16 vCPUs (AMD EPYC), summing to 6.6 min.", "r²SCAN single point, 2 runs (52 atoms, 3×3×3 k-mesh): 18 to 22 s each on 4 vCPUs (AMD EPYC).", "r²SCAN single point with band energies, 5 runs: from 8 s (52 atoms, 3×3×3 k-mesh, bands at 1 k-point) to 2.6 min (156 atoms, 9 k-points, bands at 16 k-points, cell with vacuum) on 16 vCPUs (AMD EPYC), summing to 8.1 min.", "HSE06 single point (52 atoms, 3×3×3 k-mesh): 30 s on 16 vCPUs (AMD EPYC).", "HSE06 single point, 4 runs (104 atoms, 4 k-points, cell with vacuum): 74 s to 3.7 min each on 16 vCPUs (AMD EPYC), summing to 8.0 min.", "Together these used 22 vCPU-hours.", "These runs were for 4 cuts of its faces together."]}}